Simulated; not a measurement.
{"formula": "Fe2Ti2O7", "space_group": "C2/m", "property": "effective masses", "method": {"name": "r²SCAN+U without spin–orbit coupling or phonons, as the bare bands' conductivity masses, averaged over each edge's carriers at 300 K", "program": "The DFT code and BoltzTraP2 26.3.1"}, "notes": ["A carrier's mass is the harmonic mean over directions.", "The distance to the next band is the least at one k-point, among the states within 0.1 eV of the edge.", "The moments are held in their order, which a real crystal may have lost at 300 K. Another order, even of nearly the same energy, can halve or double a heavy mass.", "These masses can depend strongly on the U, and with the same U two codes differed by a quarter in one of our tests. Real carriers in such a crystal may hop as small polarons, which are left out.", "Coordinates of k are in the reciprocal axes of the conventional cell.", "The remaining notes are on the crystal's structure and ground state.", "In our tests on oxides, the gap in r²SCAN with a U missed measured ones by 0.5 eV on average, and was about as often too wide as too narrow.", "r²SCAN+U can choose the wrong magnetic order, or give one to a crystal that really has none."], "caution": "Some of these results are doubtful; see the notes after them.", "values": {"electron_mass_mₑ": 12, "electron_masses_by_direction_mₑ": {"along b": 8.2, "at 19° from the normal to the bc plane": 12, "at 19° from c": 27}, "electron_density_of_states_mass_mₑ": 14, "effective_density_of_conduction_states_at_300_K_per_cm3": 1.3e+21, "conduction_bottom_at": "near k = (0.18, 0, −0.37)", "distance_to_the_next_conduction_band_of_its_spin_eV": 0.0, "hole_mass_mₑ": 1.7, "hole_masses_by_direction_mₑ": {"at 12° from the normal to the bc plane": 1.1, "along b": 1.8, "at 12° from c": 3.1}, "hole_density_of_states_mass_mₑ": 1.9, "effective_density_of_valence_states_at_300_K_per_cm3": 6.5e+19, "valence_top_at": "Γ", "distance_to_the_next_valence_band_of_its_spin_eV": 0.08}, "structure": {"cell": {"a": 6.25, "b": 8.59, "c": 5.131, "beta": 100.99}, "sites": [["Fe", "4g", 0, 0.3132, 0], ["Ti", "4i", 0.2545, 0, 0.3928], ["O", "2c", 0, 0, 0.5], ["O", "4i", 0.4364, 0, 0.7383], ["O", "8j", 0.2259, 0.1796, 0.1964]], "relaxed_in": "r²SCAN+U (U = 2.5 eV on Fe and 1.4 eV on Ti)", "starting_structure": "a calculated one from the Alexandria database"}, "ground_state": {"method": "r²SCAN+U", "program": "dft", "energy_above_hull_meV_per_atom": 91, "magnetic_order": "antiferromagnetic"}, "notes_on_the_results": {"on_the_method": {"known_error": "We have no test on magnets or on bands as narrow as its electrons', whose masses depend strongly on the functional and the U, and whose real carriers often hop as small polarons."}}, "run_times": {"this_property": ["r²SCAN+U single point with band energies, 6 runs (11 atoms, 288 k-points, spin-polarised): from 15 s (bands at 1 k-point) to 39 s (bands at 320 k-points) on 16 vCPUs (AMD EPYC), summing to 2.8 min.", "BoltzTraP2, band interpolation and Boltzmann transport (11 atoms, 14 bands, 522 irreducible k-points): 11 s on 4 vCPUs (AMD EPYC).", "Together these used 46 vCPU-minutes."]}}